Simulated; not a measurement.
{"formula": "Cu2NiF5", "space_group": "Cmcm", "property": "relaxed structure and formation energy", "method": {"name": "r²SCAN+U (U = 2.4 eV on Ni)", "program": "dft", "known_error": "On oxides and halides with a U in our tests, it missed measured formation enthalpies by 0.03 eV per atom and volumes by 1% on average. Its competing phases and elements may have used any of our builds. Put on one zero, their energies agreed within 0.13 meV per atom in nine of ten, but about one magnetic run in fifty ended in another state."}, "notes": ["A learned potential took the relaxation's first steps, and DFT finished it. No distortion of lower symmetry was looked for, except any that an order of spins or orbitals brings, so the crystal may be unstable against one.", "The hull is built from a list of measured and predicted phases of these elements, in the same method. Most of those were relaxed by a learned potential and then loosely by DFT, which in a few left the potential's cell as it was.", "The energies of the metals with a U, and of O₂, F₂ and Cl₂, each have a shift that is fitted to measured formation enthalpies.", "In our tests on fluorides of Cr and Co, the method favoured the metal's higher valence by about 0.2 eV per metal atom, which bears on the energy above the hull.", "The states at the Fermi level are averaged over about 0.1 eV.", "A label such as F1 counts that element's sites, in the structure's order.", "The formation energy is relative to fcc Cu, Ni's fitted energy and F₂'s fitted energy.", "Our list of phases has no other structure of this formula, so none was compared.", "r²SCAN+U can choose the wrong magnetic order, or give one to a crystal that really has none."], "caution": "Some of these results are doubtful; see the notes after them.", "structure": {"cell": {"a": 3.989, "b": 10.284, "c": 9.996}, "sites": [["Cu", "8f", 0, 0.135, 0.0779], ["Ni", "4c", 0, 0.7948, 0.25], ["F", "4c", 0, 0.2514, 0.25], ["F", "8f", 0, 0.0735, 0.6104], ["F", "8f", 0, 0.3389, 0.5983]], "relaxed_in": "r²SCAN+U (U = 2.4 eV on Ni)", "before_relaxation": {"source": "a calculated one from the Alexandria database", "space_group": "Cmcm", "cell": {"a": 4.019, "b": 10.465, "c": 10.127}, "sites": [["Cu", "8f", 0, 0.134, 0.078], ["Ni", "4c", 0, 0.7961, 0.25], ["F", "4c", 0, 0.2514, 0.25], ["F", "8f", 0, 0.0737, 0.6105], ["F", "8f", 0, 0.3379, 0.5997]]}}, "values": {"formation_energy_eV_per_atom": -1.782, "energy_above_hull_meV_per_atom": 122, "band_gap_eV": 0.0, "states_at_fermi_level_per_eV_per_atom": 0.33, "unenhanced_sommerfeld_coefficient_mJ_per_K2_per_mol_of_atoms": 0.79, "density_g_per_cm3": 4.55, "volume_Å3_per_atom": 12.81, "magnetic_order": "antiferromagnetic", "kind_of_order_is_decided_in_this_method": false, "net_moment_μB_per_formula_unit": 0.0, "dimensions_of_bonding": 3, "is_polar": false, "nearest_neighbours_Å": {"Ni–F": 1.94, "Cu–F": 1.99}, "neighbours": {"Cu": "6 F (5 at 1.99 to 2.17 and 1 at 2.74 Å)", "Ni": "6 F (2 at 1.94, 2 at 2.04 and 2 at 2.05 Å) [NiF₆ octahedron, angles 82 to 99°]", "F1": "2 Ni at 2.04 Å and 2 Cu at 2.10 Å", "F2": "1 Ni at 1.94 Å and 2 Cu at 1.99 and 2.17 Å", "F3": "3 Cu (2 at 2.02 and 1 at 2.74 Å) and 1 Ni at 2.05 Å"}, "shortest_distances_of_other_pairs_Å": {"Cu–Ni": 3.1, "Cu–Cu": 3.18, "Ni–Ni": 3.99}, "lowest_mixture_of_other_formulas": [{"formula": "CuF2", "space_group": "P2_1/c", "share_of_atoms": 0.562, "formation_energy_eV_per_atom": -1.847, "structure_is_from": "the Materials Project"}, {"formula": "NiF2", "space_group": "P4_2/mnm", "share_of_atoms": 0.375, "formation_energy_eV_per_atom": -2.309, "structure_is_from": "the Materials Project"}, {"formula": "Cu", "share_of_atoms": 0.062}], "energy_above_that_mixture_meV_per_atom": 122}, "notes_on_the_results": {"notes": ["Through its 6 F, Cu shares edges with 3 Cu and 3 Ni, and corners with 3 Cu (Cu–F–Cu 110 to 161°) and 1 Ni. Through its 6 F, Ni shares edges with 6 Cu, and corners with 2 Cu and 2 Ni (Ni–F–Ni 155°).", "The magnetic order is undecided, since the lowest states are too close to rank with confidence.", "Occupations of the d shells' natural orbitals, out of 1 for each spin, with U = 2.4 eV on Ni: Ni, majority 1.00 × 5 and minority 1.00 × 3, 0.12, 0.09.", "The electrons with a U may settle in several states, and this is the lowest that a search found in this cell.", "The crystal comes out as a metal with its U, which suits insulators: a U favours moments, and an order of charges or orbitals that would open a gap can be missed."]}, "run_times": {"relaxation_and_ground_state": ["The learned potential PET-OMat, first guess at the structure, which DFT may not use (16 atoms): 9 s on 4 vCPUs (AMD EPYC).", "r²SCAN+U single point, 5 runs (16 atoms): from 13 s (24 k-points, spin-polarised, light settings) to 18 s (48 k-points, spin-polarised) on 4 vCPUs (AMD EPYC), summing to 78 s.", "r²SCAN+U single point, 29 runs (spin-polarised): from 9 s (16 atoms, 180 k-points, light settings) to 57 s (16 atoms, 450 k-points) on 16 vCPUs, summing to 11 min.", "r²SCAN+U search for the lowest filling of the orbitals, 2 runs (16 atoms, 12 k-points, spin-polarised, light settings): 15 s to 2.4 min each on 4 vCPUs (AMD EPYC).", "r²SCAN+U relaxation (16 atoms, 180 k-points, spin-polarised, 6 steps): 25 s on 16 vCPUs (AMD EPYC).", "r²SCAN+U single point with band energies (16 atoms, 450 k-points, bands at 242 k-points, spin-polarised): 82 s on 16 vCPUs (AMD EPYC).", "Together these used 3.7 vCPU-hours."]}}